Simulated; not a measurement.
{"formula": "CdGaON", "space_group": "Pca2_1", "property": "point defect", "of": {"defect": "Si on Ga's site"}, "method": {"name": "r²SCAN supercell at one k-point, searched from several starting structures in PBEsol, corrected for its size, and set against HSE06's band edges", "program": "VASP 6.6.1, with our DFT code for the band edges and the permittivity, and pydefect 0.10.1 for the correction"}, "notes": ["Charges from +1 to −1 were calculated, in a supercell of 64 atoms whose images lie 10.5 Å apart. There, at one mean-value k-point, away from Γ, VASP relaxed ten defect structures with PBEsol, and then, with r²SCAN, the best at each charge that the defect held. A relaxation stops, often at its first step in the second functional, once it is predicted to gain under 4 meV more in the first or 8 meV in the second, and that gain is counted. One that runs out of steps may have up to 50 meV left. The size correction (after Kumagai and Oba) uses a static permittivity of 10.1 to 12.8 by axis.", "Only the nearest neighbours are listed, so longer bonds may be left out.", "The remaining notes are on the crystal's structure and ground state.", "The gap of an oxide of Zn, Cd, In or tetravalent Sn in r²SCAN is often half the real one."], "caution": "Some of these results are doubtful; see the notes after them.", "values": {"host_band_gap_eV": 1.65, "stable_charges": [1, 0], "transition_levels": [{"charges": "+1/0", "above_valence_band_eV": 1.63, "below_conduction_band_eV": 0.02, "kind": "shallow donor"}], "formation_energy_with_fermi_level_at_valence_band_top_eV": {"+1": -1.3, "0": 0.34}, "formation_energy_with_fermi_level_in_mid_gap_eV": -0.47, "growth_for_these_energies": {"chemical_potentials_from_elements_at_0_K_eV": {"Si": -4.08, "Ga": -1.31}, "in_equilibrium_with": ["the phases into which the crystal would decompose, in its place", "elemental Cd", "solid GaN from the Materials Project", "solid Ga₂O₃ from the Materials Project", "solid Cd₂SiO₄ from the Materials Project"]}}, "structure": {"cell": {"a": 5.803, "b": 6.92, "c": 5.347}, "sites": [["Cd", "4a", 0.0711, 0.1448, 0], ["Ga", "4a", 0.0909, 0.6051, 0.0097], ["O", "4a", 0.0479, 0.1516, 0.4268], ["N", "4a", 0.1042, 0.5937, 0.3694]], "relaxed_in": "r²SCAN", "starting_structure": "a calculated one from the Open Quantum Materials Database"}, "ground_state": {"method": "r²SCAN", "program": "our DFT code", "energy_above_hull_meV_per_atom": 51, "magnetic_order": "none"}, "notes_on_the_results": {"notes": ["Aligned by the mean electrostatic potential, HSE06's valence-band top lies 0.55 eV below r²SCAN's, and its conduction-band bottom 0.23 eV above r²SCAN's, whose gap is 0.87 eV with the supercell's settings. Unless it is said below, a deep level stays put while those edges move, so its depth changes by that edge's shift.", "The level (+1/0) is shallow: no deeper state of its electron was found by a search that began in PBEsol, and a hydrogen-like model with a calculated band mass of 0.16 free-electron masses binds it by roughly 0.017 eV.", "At a charge of +1, it has 1 O at 1.69 Å and 3 N at 1.76 Å, where Ga had 1 O at 1.92 Å and 3 N at 1.93 Å.", "By these energies the crystal can't form from N₂ and O₂ at 1000 K and 1 bar (−1.03 eV for N and −1.10 eV for O), so, of the growths that its competing phases allow, the one that needs the least of those gases is taken, whether or not it is the best. These energies put the crystal 48 meV per atom above its competing phases of other formulas, so it is taken as level with them, which narrows the chemical potentials' range or fixes them.", "At a charge of −1 the extra electrons spread widely from each of the search's usual starting structures that settled in PBEsol, whose conduction band lies too low. So four distorted starting structures were relaxed again at a k-point where that band lies 0.99 eV higher. None gave a settled structure with those electrons localised in the gap. A DX centre isn't ruled out.", "With the Fermi level less than 1.30 eV above the valence-band top its energy is below zero, so it would form until it had pushed the Fermi level back."], "on_the_method": {"known_error": "Twenty donors' levels were 0.15 eV from measured ones on average, but the seven deeper than 0.1 eV were 0.4 off and the worst 1.4; formation energies were 0.5 eV off for Schottky and Frenkel pairs, nearly all in halides, and a like calculation of neutral oxygen vacancies was 0.8 eV off."}}, "run_times": {"this_property": ["Our DFT code, r²SCAN single point (16 atoms, 48 k-points): 13 s on 4 vCPUs (Intel Xeon 6975P-C).", "Our DFT code, HSE06 single point (16 atoms, 90 k-points): 99 s on 16 vCPUs (AMD EPYC).", "Our DFT code, r²SCAN single point with band energies (16 atoms, 108 k-points, bands at 4 k-points): 3 s on one H100 GPU.", "Our DFT code, r²SCAN DFPT Γ-point phonons, permittivity and Born charges with their ground state (16 atoms, 120 k-points, 1,188-point k-mesh for the density and further k-points of its own for the field's response): 8.2 min on 16 vCPUs (AMD EPYC).", "pydefect, finite-size charge corrections, 9 runs: 3 s each on 4 vCPUs, summing to 27 s.", "Its runs, timed or not, include those on the perfect crystal, and any on an element, but not those behind its hull of competing phases."]}}